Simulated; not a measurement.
{"formula": "Ba3P3O10Br", "space_group": "P2_12_12_1", "property": "relaxed structure and formation energy", "method": {"name": "r²SCAN", "program": "dft", "known_error": "On oxides and halides in our tests, it missed measured formation enthalpies by 0.07 eV per atom and volumes by 1% on average. Its competing phases and elements may have used any of our builds. Put on one zero, their energies agreed within 0.13 meV per atom in nine of ten, but about one magnetic run in fifty ended in another state."}, "notes": ["The hull is built from a list of measured and predicted phases of these elements, in the same method. Most of those were relaxed by a learned potential and then loosely by DFT, which in a few left the potential's cell as it was.", "A label such as Ba1 counts that element's sites, in the structure's order.", "Our list of phases has no other structure of this formula, so none was compared.", "The gap in r²SCAN is typically 20 to 30% too narrow, by our tests."], "values": {"formation_energy_eV_per_atom": -2.906, "energy_above_hull_meV_per_atom": 0, "cohesive_energy_eV_per_atom": 5.61, "band_gap_eV": 5.91, "gap_is_direct": false, "least_direct_gap_eV": 5.94, "density_g_per_cm3": 4.31, "volume_Å3_per_atom": 16.88, "magnetic_order": "none", "dimensions_of_bonding": 3, "is_polar": false, "nearest_neighbours_Å": {"P–O": 1.5, "Ba–O": 2.67, "Ba–Br": 3.21}, "neighbours": {"Ba1": "7 O at 2.77 to 3.05 Å and 2 Br at 3.21 and 3.27 Å [1 more O at 3.52 Å]", "Ba2": "8 O at 2.67 to 3.39 Å and 1 Br at 3.39 Å [1 more O at 3.90 Å]", "Ba3": "9 O at 2.78 to 2.97 Å and 1 Br at 3.56 Å [1 more O at 3.44 Å]", "P1, P2 and P3": "4 O at 1.50 to 1.64 Å", "O1, O2, O3, O7, O8 and O10": "1 P at 1.50 to 1.52 Å and 3 Ba at 2.73 to 3.13 Å", "O4": "2 P at 1.57 and 1.64 Å (156° apart) and 1 Ba at 2.93 Å", "O5 and O6": "1 P at 1.50 Å and 2 Ba at 2.67 to 2.79 Å", "O9": "2 P at 1.57 and 1.63 Å (142° apart)", "Br": "4 Ba at 3.21 to 3.56 Å"}, "shortest_distances_of_other_pairs_Å": {"Ba–P": 3.41}, "lowest_mixture_of_other_formulas": [{"formula": "Ba2P2O7", "space_group": "Pnma", "share_of_atoms": 0.647, "formation_energy_eV_per_atom": -3.018, "structure_is_from": "the Materials Project"}, {"formula": "BaP2O6", "space_group": "P2_1/c", "share_of_atoms": 0.265, "formation_energy_eV_per_atom": -2.737, "structure_is_from": "the Materials Project"}, {"formula": "BaBr2", "space_group": "Pnma", "share_of_atoms": 0.088, "formation_energy_eV_per_atom": -2.547, "structure_is_from": "the Materials Project"}], "energy_above_that_mixture_meV_per_atom": -4}, "measured": ["Measured at an unlisted temperature: a = 7.172 Å, b = 11.364 Å and c = 13.998 Å (Yu et al., Journal of the American Chemical Society, 2013; COD 4120695). The relaxed volume is 0.6% larger. In the measured cell, the relaxed fractional coordinates put every atom within 0.24 Å of its measured place.", "Measured: volume 16.78 Å³/atom (293 K, diffraction)."], "structure": {"cell": {"a": 7.25, "b": 11.336, "c": 13.963}, "sites": [["Ba", "4a", 0.1211, 0.0053, 0.181], ["Ba", "4a", 0.1174, 0.739, 0.9109], ["Ba", "4a", 0.1415, 0.2573, 0.8858], ["P", "4a", 0.0825, 0.5074, 0.7477], ["P", "4a", 0.1137, 0.9743, 0.4769], ["P", "4a", 0.1814, 0.5153, 0.5371], ["O", "4a", 0.0243, 0.8931, 0.7648], ["O", "4a", 0.0433, 0.1126, 0.7334], ["O", "4a", 0.0745, 0.6113, 0.4879], ["O", "4a", 0.1106, 0.4652, 0.0093], ["O", "4a", 0.1254, 0.3909, 0.5154], ["O", "4a", 0.1585, 0.9512, 0.3734], ["O", "4a", 0.1747, 0.8744, 0.5429], ["O", "4a", 0.1675, 0.0952, 0.5148], ["O", "4a", 0.1854, 0.5415, 0.6478], ["O", "4a", 0.2377, 0.4989, 0.8196], ["Br", "4a", 0.0354, 0.7275, 0.1943]], "relaxed_in": "r²SCAN", "before_relaxation": {"source": "a measured one from the Crystallography Open Database", "space_group": "P2_12_12_1", "cell": {"a": 7.172, "b": 11.364, "c": 13.998}, "sites": [["Ba", "4a", 0.1204, 0.0058, 0.1795], ["Ba", "4a", 0.1225, 0.7431, 0.9061], ["Ba", "4a", 0.1389, 0.2507, 0.887], ["P", "4a", 0.083, 0.5028, 0.7508], ["P", "4a", 0.1131, 0.9849, 0.4746], ["P", "4a", 0.1857, 0.5105, 0.5405], ["O", "4a", 0.03, 0.89, 0.7582], ["O", "4a", 0.036, 0.1096, 0.7354], ["O", "4a", 0.0803, 0.6078, 0.4949], ["O", "4a", 0.105, 0.4602, 0.018], ["O", "4a", 0.1312, 0.3909, 0.5147], ["O", "4a", 0.1639, 0.9665, 0.3719], ["O", "4a", 0.1647, 0.8826, 0.537], ["O", "4a", 0.173, 0.1008, 0.5155], ["O", "4a", 0.1883, 0.5302, 0.6511], ["O", "4a", 0.238, 0.4959, 0.8224], ["Br", "4a", 0.0263, 0.7357, 0.2094]]}}, "notes_on_the_results": {"notes": ["DFT reaches this structure both by itself and after a learned potential has taken the relaxation's first steps. No distortion of lower symmetry was looked for, except any that an order of spins or orbitals brings, so the crystal may be unstable against one.", "Through its 7 O and 2 Br, Ba1 shares faces with 2 Ba, edges with 5 Ba and 2 P, and corners with 3 Ba and 3 P. Through its 8 O and 1 Br, Ba2 shares edges with 7 Ba and 3 P, and corners with 2 Ba and 3 P. Through its 9 O and 1 Br, Ba3 shares faces with 2 Ba, edges with 6 Ba and 4 P, and corners with 1 Ba and 2 P. Through its 4 O, P1 shares edges with 3 Ba, and corners with 3 Ba and 1 P (P–O–P 142°). Through its 4 O, P2 shares edges with 4 Ba, and corners with 2 Ba and 1 P (P–O–P 156°). Through its 4 O, P3 shares edges with 2 Ba, and corners with 3 Ba and 2 P (P–O–P 142 to 156°).", "The formation energy is relative to bcc Ba, black P (measured enthalpies usually start from red P or else from white P, which lies higher), O₂ molecules and solid Br₂.", "The relaxed crystal is itself among the listed phases, one from the Materials Project, and the Materials Project or the COD lists a sample in its space group.", "No moments survive from a start with parallel spins.", "The band gap is indirect, from the zone-boundary point k = (0.5, 0, 0) to Γ. The least direct gap lies at Γ. Here k is in the reciprocal axes of the conventional cell."]}, "run_times": {"relaxation_and_ground_state": ["The learned potential PET-MAD, first guess at the structure, which DFT may not use (68 atoms): 52 s on 4 vCPUs (AMD EPYC).", "r²SCAN single point, 3 runs (68 atoms): from 30 s (8 k-points, spin-polarised) to 57 s (54 k-points) on 16 vCPUs (AMD EPYC), summing to 2.0 min.", "r²SCAN relaxation, 2 runs (68 atoms, 8 k-points): 31 s (6 steps) and 54 s (9 steps) on 16 vCPUs (AMD EPYC).", "r²SCAN single point with band energies, 2 runs (68 atoms, 8 k-points): 51 s (bands at 20 k-points) and 1.9 min (bands at 53 k-points) on 16 vCPUs (AMD EPYC).", "Together these used 1.7 vCPU-hours."]}}